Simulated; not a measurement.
{"material": "amorphous Al₀.₈Y₀.₂O₁.₂₉N₀.₁₄ on AlGaAs₂", "family": "amorphous insulators on silicon, germanium and other cubic channels", "design": {"channel": "AlGaAs2", "host": "Al", "guest": "Y", "share": 0.2, "nitrogen": 0.1}, "what": "one periodic stack of amorphous Al₀.₈Y₀.₂O₁.₂₉N₀.₁₄ and AlGaAs₂(001), with two interfaces", "formula": "Al72Ga24Y12As40N10O87", "method": "A stack is periodic, with two abrupt interfaces on AlGaAs₂(001), and has no native oxide, interlayer, hydrogen or fixed charge. Both of the channel's faces end in Al and Ga. The insulator has just enough extra anions to take the electrons of the faces' cut bonds. The channel is an unstrained, ordered cell of eight atoms, and not a random alloy. The insulator was melted and quenched between the faces by the learned potential PET-MAD, with every mass set to 25 u, under restraints that keep the channel whole, its back bonds free of anions, the anions apart and the film unpolarised. Then r²SCAN relaxed it for up to about eight steps at one k-point, with the channel's inner planes held, and lined up the two sides by the potentials at their atoms. The insulator's edges are medians over 6 cells of the glass alone, which PET-MAD quenched and r²SCAN relaxed. They are from PBE0 with 1/ε∞ of exact exchange, in one snapshot of PET-MAD's zero-point and 300 K vibrations. The channel's edges are HSE06's at r²SCAN's lattice, with the valence edge raised as spin–orbit coupling raises r²SCAN's. The code is our DFT code, but for the channel's lattice and spin–orbit shift and the glass's ε∞, which are VASP's.", "check_against_measurements": {"summary": "This method failed its check, against internal photoemission from one group on 12 channels and photoemission from seven groups on silicon. Between channels, a change in the insulator's conduction edge over the channel's valence edge was 0.68 eV off (root mean square), where 0.5 was allowed and predicting no change gives 0.70. A change of insulator was 0.69 eV off for electrons, against 0.64, and 0.87 for holes, against 0.92. Without silica, both were about twice as far off as predicting no change. Against internal photoemission, the conduction edges of insulators other than silica lay 0.5 eV too low on silicon, on average, and 0.5 eV too high on germanium. Barriers for holes were 0.7 eV too high on average, and Al₂O₃'s and HfO₂'s on silicon 0.9 to 2.3 eV too high. Nine of the alloy channels weren't compared, SiGe among them. The channel's gap, which the barrier for electrons subtracts, is unchecked, as are the density, the permittivity and the bonds.", "properties": {}}, "caveats": ["The potential feels no long-range field, and it sets where the ions near the interface end up, and so the interface's dipole. Melting eight pairs again in r²SCAN moved their mean barriers by up to 0.7 eV, and the standard errors leave that out.", "A stack has a gap if r²SCAN gives it over 0.3 eV at its one k-point. The others are averaged in, and the mean is unsound if they are the majority.", "By our own rule, a cell is partly crystallised if its cations' strongest Bragg peak is over half a perfect crystal's. Glassy ones have 0.15 to 0.4 of it, and some lie between.", "The hybrid's gaps of these glasses can miss those of real films by about 2 eV either way. Silica's is 9.9 eV against a measured 8.9 (Afanas'ev and Stesmans, 2000)."], "this_stack": {"electron_barrier_ev": 1.261, "hole_barrier_ev": 3.098, "r2scan_gap_at_one_k_point_ev": 1.904}, "mean_of_all_stacks": {"electron_barrier_ev": 1.292, "hole_barrier_ev": 3.066, "percent_with_a_gap": 100.0}, "partly_crystallised": false, "strongest_bragg_peak_of_the_cations": 0.188, "mean_atom_of_the_channel_faces": {"bonds_to_insulator_anions": 2.0, "bonds_to_insulator_cations": 0.125, "bonds_along_the_face": 0.0, "share_with_under_four_bonds": 0.0}, "largest_force_left_ev_angstrom": 0.122, "quench_ps": 14.1, "structure_from_learned_potential": {"lattice_angstrom": [[11.347, 0.0, 0.0], [0.0, 11.347, 0.0], [0.0, 0.0, 31.064]], "sites_fractional": [["Al", 0.9919, 0.976, 0.4602], ["Ga", 0.2734, 0.2827, 0.4521], ["Al", 0.0228, 0.5286, 0.4604], ["Ga", 0.2415, 0.7393, 0.4512], ["Al", 0.5093, 0.0384, 0.4636], ["Ga", 0.7434, 0.236, 0.4562], ["Al", 0.4617, 0.484, 0.4687], ["Ga", 0.7869, 0.7886, 0.4586], ["As", 0.1214, 0.3845, 0.4113], ["As", 0.3826, 0.1362, 0.4104], ["As", 0.124, 0.8747, 0.4083], ["As", 0.3874, 0.6241, 0.4132], ["As", 0.6186, 0.3831, 0.4193], ["As", 0.8846, 0.1244, 0.4129], ["As", 0.6182, 0.8822, 0.4183], ["As", 0.8807, 0.6332, 0.4135], ["Al", 0.0007, 0.2526, 0.3661], ["Ga", 0.2521, 0.0027, 0.3657], ["Al", 0.0012, 0.7491, 0.364], ["Ga", 0.2529, 0.5033, 0.366], ["Al", 0.5076, 0.2589, 0.3656], ["Ga", 0.7497, 0.0014, 0.3684], ["Al", 0.5063, 0.7559, 0.3674], ["Ga", 0.751, 0.5039, 0.3692], ["As", 0.1246, 0.125, 0.3196], ["As", 0.3754, 0.375, 0.3196], ["As", 0.1246, 0.625, 0.3196], ["As", 0.3754, 0.875, 0.3196], ["As", 0.6246, 0.125, 0.3196], ["As", 0.8754, 0.375, 0.3196], ["As", 0.6246, 0.625, 0.3196], ["As", 0.8754, 0.875, 0.3196], ["Al", 0.0, 0.0, 0.274], ["Ga", 0.25, 0.25, 0.274], ["Al", 0.0, 0.5, 0.274], ["Ga", 0.25, 0.75, 0.274], ["Al", 0.5, 0.0, 0.274], ["Ga", 0.75, 0.25, 0.274], ["Al", 0.5, 0.5, 0.274], ["Ga", 0.75, 0.75, 0.274], ["As", 0.1246, 0.375, 0.2283], ["As", 0.3754, 0.125, 0.2283], ["As", 0.1246, 0.875, 0.2283], ["As", 0.3754, 0.625, 0.2283], ["As", 0.6246, 0.375, 0.2283], ["As", 0.8754, 0.125, 0.2283], ["As", 0.6246, 0.875, 0.2283], ["As", 0.8754, 0.625, 0.2283], ["Al", 0.0, 0.25, 0.1826], ["Ga", 0.25, 0.0, 0.1826], ["Al", 0.0, 0.75, 0.1826], ["Ga", 0.25, 0.5, 0.1826], ["Al", 0.5, 0.25, 0.1826], ["Ga", 0.75, 0.0, 0.1826], ["Al", 0.5, 0.75, 0.1826], ["Ga", 0.75, 0.5, 0.1826], ["As", 0.1246, 0.125, 0.137], ["As", 0.3754, 0.375, 0.137], ["As", 0.1246, 0.625, 0.137], ["As", 0.3754, 0.875, 0.137], ["As", 0.6246, 0.125, 0.137], ["As", 0.8754, 0.375, 0.137], ["As", 0.6246, 0.625, 0.137], ["As", 0.8754, 0.875, 0.137], ["Al", 0.9987, 0.001, 0.0903], ["Ga", 0.2495, 0.2451, 0.0908], ["Al", 0.0003, 0.5072, 0.0881], ["Ga", 0.2582, 0.7342, 0.0917], ["Al", 0.4964, 0.0014, 0.0915], ["Ga", 0.7545, 0.2437, 0.0911], ["Al", 0.5084, 0.4923, 0.0926], ["Ga", 0.751, 0.7502, 0.0891], ["As", 0.136, 0.3796, 0.0459], ["As", 0.3672, 0.1121, 0.0431], ["As", 0.1205, 0.858, 0.0521], ["As", 0.3895, 0.6036, 0.0442], ["As", 0.6237, 0.3624, 0.0462], ["As", 0.8719, 0.123, 0.0396], ["As", 0.6156, 0.8744, 0.0455], ["As", 0.8704, 0.6344, 0.0379], ["Al", 0.9859, 0.2811, 0.0024], ["Ga", 0.2724, 0.9316, 0.0062], ["Al", 0.9987, 0.7793, 0.9932], ["Ga", 0.3092, 0.4407, 0.9944], ["Al", 0.4935, 0.2427, 0.9982], ["Ga", 0.7044, 0.0235, 0.9993], ["Al", 0.4947, 0.7471, 0.9984], ["Ga", 0.762, 0.4699, 0.001], ["Al", 0.1679, 0.7311, 0.8633], ["O", 0.1992, 0.3123, 0.6062], ["O", 0.6119, 0.6181, 0.5867], ["Al", 0.7135, 0.1379, 0.5347], ["O", 0.6099, 0.166, 0.5776], ["O", 0.0693, 0.8479, 0.8794], ["O", 0.0399, 0.563, 0.7161], ["Al", 0.1036, 0.0436, 0.6791], ["Y", 0.9544, 0.3848, 0.7445], ["O", 0.6759, 0.4658, 0.9475], ["N", 0.2188, 0.9663, 0.6465], ["Al", 0.333, 0.3303, 0.6342], ["O", 0.8167, 0.2458, 0.7273], ["Y", 0.1722, 0.9101, 0.7761], ["O", 0.2769, 0.7593, 0.9021], ["Al", 0.7831, 0.0504, 0.9054], ["O", 0.8522, 0.7583, 0.7438], ["Y", 0.0496, 0.4948, 0.9397], ["Al", 0.2153, 0.2019, 0.7616], ["O", 0.8053, 0.0373, 0.5633], ["Al", 0.9489, 0.5873, 0.8502], ["Al", 0.6438, 0.2382, 0.8477], ["O", 0.6584, 0.8207, 0.8183], ["Al", 0.9084, 0.9102, 0.7472], ["Al", 0.3339, 0.0421, 0.6123], ["Y", 0.2526, 0.1558, 0.9364], ["O", 0.5098, 0.8263, 0.8837], ["Y", 0.1603, 0.4103, 0.8335], ["O", 0.587, 0.1353, 0.975], ["O", 0.1874, 0.565, 0.5602], ["O", 0.8762, 0.5423, 0.575], ["N", 0.9556, 0.4707, 0.8109], ["O", 0.8064, 0.5055, 0.7125], ["Al", 0.5567, 0.0638, 0.9243], ["O", 0.9851, 0.3153, 0.5771], ["O", 0.4562, 0.9639, 0.8052], ["Y", 0.585, 0.0103, 0.7523], ["O", 0.6859, 0.9633, 0.9403], ["Al", 0.0023, 0.2053, 0.9123], ["O", 0.1, 0.5878, 0.8727], ["O", 0.9036, 0.4011, 0.9818], ["Al", 0.9427, 0.8608, 0.8462], ["Al", 0.8911, 0.06, 0.6147], ["O", 0.2457, 0.535, 0.9514], ["O", 0.2723, 0.2883, 0.8798], ["O", 0.6311, 0.1151, 0.4864], ["O", 0.8102, 0.9531, 0.6462], ["Al", 0.4789, 0.5295, 0.5764], ["Al", 0.3607, 0.1489, 0.7027], ["O", 0.515, 0.5434, 0.5185], ["Y", 0.6249, 0.0206, 0.6278], ["Y", 0.5298, 0.5043, 0.8235], ["Al", 0.3952, 0.8773, 0.536], ["O", 0.0179, 0.1323, 0.6425], ["Al", 0.2495, 0.6927, 0.9534], ["O", 0.7954, 0.262, 0.5138], ["O", 0.5301, 0.4399, 0.7507], ["O", 0.3895, 0.0025, 0.5007], ["Al", 0.7095, 0.7443, 0.7725], ["O", 0.416, 0.0023, 0.7067], ["O", 0.9954, 0.9554, 0.5876], ["Al", 0.8718, 0.3921, 0.5474], ["Al", 0.7537, 0.4709, 0.8982], ["N", 0.3617, 0.8135, 0.9746], ["Y", 0.3881, 0.1363, 0.8342], ["O", 0.1911, 0.9777, 0.9575], ["Al", 0.6774, 0.2779, 0.6073], ["N", 0.5026, 0.3036, 0.855], ["Al", 0.8691, 0.6707, 0.5468], ["Al", 0.0665, 0.9469, 0.9251], ["Al", 0.2332, 0.0675, 0.5115], ["O", 0.7907, 0.0073, 0.7548], ["O", 0.4522, 0.6866, 0.8087], ["O", 0.2134, 0.6078, 0.6562], ["O", 0.2207, 0.0915, 0.8013], ["O", 0.0867, 0.0848, 0.8989], ["O", 0.1307, 0.327, 0.7704], ["O", 0.5281, 0.7878, 0.5382], ["O", 0.8091, 0.7937, 0.5763], ["O", 0.6537, 0.1174, 0.8837], ["O", 0.6581, 0.5856, 0.8784], ["Al", 0.9009, 0.6352, 0.7097], ["O", 0.6082, 0.5981, 0.6841], ["Al", 0.6152, 0.6615, 0.5299], ["O", 0.3422, 0.402, 0.4844], ["N", 0.4428, 0.9278, 0.5959], ["O", 0.4454, 0.5089, 0.8985], ["O", 0.3225, 0.5767, 0.736], ["O", 0.8349, 0.9381, 0.8737], ["O", 0.8898, 0.537, 0.9016], ["Al", 0.3264, 0.8967, 0.6828], ["O", 0.0938, 0.6882, 0.964], ["O", 0.1325, 0.6307, 0.4778], ["O", 0.7562, 0.3492, 0.8621], ["Al", 0.4084, 0.3574, 0.8997], ["N", 0.372, 0.2424, 0.7514], ["O", 0.9785, 0.4446, 0.5053], ["O", 0.7333, 0.3899, 0.5783], ["O", 0.1807, 0.7779, 0.5852], ["O", 0.9049, 0.2214, 0.8054], ["O", 0.0269, 0.9546, 0.7153], ["O", 0.199, 0.1295, 0.711], ["O", 0.5802, 0.6912, 0.9564], ["Y", 0.1522, 0.3792, 0.5396], ["O", 0.6153, 0.8175, 0.7329], ["Al", 0.5677, 0.7437, 0.6873], ["O", 0.3979, 0.6559, 0.5954], ["O", 0.433, 0.4056, 0.602], ["Al", 0.3141, 0.6351, 0.7905], ["Al", 0.3771, 0.4089, 0.7427], ["Al", 0.144, 0.9237, 0.5954], ["Al", 0.9024, 0.3414, 0.8392], ["Al", 0.6522, 0.517, 0.7302], ["N", 0.4044, 0.0381, 0.9085], ["O", 0.6198, 0.1105, 0.6904], ["Al", 0.7251, 0.2228, 0.6844], ["O", 0.8645, 0.1605, 0.9266], ["O", 0.3748, 0.1755, 0.6442], ["O", 0.6614, 0.3477, 0.6586], ["N", 0.8685, 0.9066, 0.4869], ["O", 0.785, 0.1771, 0.6327], ["Al", 0.1445, 0.7022, 0.5312], ["O", 0.9549, 0.8924, 0.9595], ["Al", 0.1475, 0.4818, 0.6843], ["O", 0.996, 0.7491, 0.5346], ["O", 0.2781, 0.7862, 0.5106], ["O", 0.7521, 0.671, 0.5062], ["Y", 0.7049, 0.786, 0.8876], ["Al", 0.0538, 0.2811, 0.6262], ["O", 0.0812, 0.2614, 0.9578], ["O", 0.8754, 0.722, 0.8463], ["O", 0.2916, 0.3971, 0.6858], ["O", 0.6599, 0.166, 0.7969], ["O", 0.2423, 0.8125, 0.719], ["Al", 0.5084, 0.7745, 0.5987], ["O", 0.3301, 0.4783, 0.805], ["O", 0.0133, 0.3313, 0.8799], ["Al", 0.5643, 0.5661, 0.9257], ["O", 0.1042, 0.0064, 0.4953], ["Al", 0.8981, 0.9022, 0.5448], ["O", 0.2376, 0.0299, 0.5668], ["Al", 0.2945, 0.6802, 0.6976], ["Al", 0.3856, 0.8729, 0.916], ["Al", 0.7935, 0.807, 0.632], ["O", 0.8527, 0.6861, 0.6582], ["Al", 0.5008, 0.8263, 0.8264], ["O", 0.2211, 0.2188, 0.5049], ["Al", 0.2447, 0.6466, 0.6028], ["O", 0.0433, 0.3717, 0.6715], ["Y", 0.7461, 0.5232, 0.6325], ["N", 0.3905, 0.3186, 0.9616], ["O", 0.6278, 0.8091, 0.6385], ["Al", 0.8016, 0.1541, 0.7735], ["N", 0.2071, 0.7407, 0.8082], ["O", 0.4158, 0.7629, 0.6738], ["O", 0.6762, 0.5962, 0.7783], ["O", 0.9866, 0.908, 0.7962]]}, "structure_after_r2scan": {"lattice_angstrom": [[11.347, 0.0, 0.0], [0.0, 11.347, 0.0], [0.0, 0.0, 31.064]], "sites_fractional": [["Al", 0.9883, 0.9782, 0.4589], ["Ga", 0.2701, 0.2827, 0.4513], ["Al", 0.0198, 0.5296, 0.4591], ["Ga", 0.239, 0.739, 0.4507], ["Al", 0.5062, 0.0389, 0.4621], ["Ga", 0.7402, 0.2366, 0.455], ["Al", 0.4592, 0.4842, 0.4666], ["Ga", 0.7844, 0.7907, 0.4577], ["As", 0.1191, 0.3849, 0.4106], ["As", 0.3791, 0.1369, 0.4096], ["As", 0.1223, 0.8744, 0.408], ["As", 0.3843, 0.6253, 0.4123], ["As", 0.6173, 0.3832, 0.4185], ["As", 0.8816, 0.1259, 0.4122], ["As", 0.616, 0.8821, 0.4178], ["As", 0.8775, 0.6346, 0.4128], ["Al", 0.0001, 0.2524, 0.3655], ["Ga", 0.251, 0.0017, 0.3655], ["Al", 0.0008, 0.7485, 0.3637], ["Ga", 0.2519, 0.503, 0.3656], ["Al", 0.5067, 0.2584, 0.3654], ["Ga", 0.7486, 0.0008, 0.368], ["Al", 0.5047, 0.7553, 0.367], ["Ga", 0.7501, 0.5032, 0.3685], ["As", 0.1246, 0.125, 0.3196], ["As", 0.3754, 0.375, 0.3196], ["As", 0.1246, 0.625, 0.3196], ["As", 0.3754, 0.875, 0.3196], ["As", 0.6246, 0.125, 0.3196], ["As", 0.8754, 0.375, 0.3196], ["As", 0.6246, 0.625, 0.3196], ["As", 0.8754, 0.875, 0.3196], ["Al", 0.0, 0.0, 0.274], ["Ga", 0.25, 0.25, 0.274], ["Al", 0.0, 0.5, 0.274], ["Ga", 0.25, 0.75, 0.274], ["Al", 0.5, 0.0, 0.274], ["Ga", 0.75, 0.25, 0.274], ["Al", 0.5, 0.5, 0.274], ["Ga", 0.75, 0.75, 0.274], ["As", 0.1246, 0.375, 0.2283], ["As", 0.3754, 0.125, 0.2283], ["As", 0.1246, 0.875, 0.2283], ["As", 0.3754, 0.625, 0.2283], ["As", 0.6246, 0.375, 0.2283], ["As", 0.8754, 0.125, 0.2283], ["As", 0.6246, 0.875, 0.2283], ["As", 0.8754, 0.625, 0.2283], ["Al", 0.0, 0.25, 0.1826], ["Ga", 0.25, 0.0, 0.1826], ["Al", 0.0, 0.75, 0.1826], ["Ga", 0.25, 0.5, 0.1826], ["Al", 0.5, 0.25, 0.1826], ["Ga", 0.75, 0.0, 0.1826], ["Al", 0.5, 0.75, 0.1826], ["Ga", 0.75, 0.5, 0.1826], ["As", 0.1246, 0.125, 0.137], ["As", 0.3754, 0.375, 0.137], ["As", 0.1246, 0.625, 0.137], ["As", 0.3754, 0.875, 0.137], ["As", 0.6246, 0.125, 0.137], ["As", 0.8754, 0.375, 0.137], ["As", 0.6246, 0.625, 0.137], ["As", 0.8754, 0.875, 0.137], ["Al", 0.9981, 0.0019, 0.09], ["Ga", 0.2495, 0.2456, 0.091], ["Al", 0.0002, 0.5079, 0.088], ["Ga", 0.2577, 0.735, 0.0915], ["Al", 0.4964, 0.0016, 0.091], ["Ga", 0.7542, 0.2439, 0.0908], ["Al", 0.5081, 0.4927, 0.092], ["Ga", 0.7501, 0.751, 0.0894], ["As", 0.1368, 0.381, 0.0457], ["As", 0.3655, 0.1125, 0.0427], ["As", 0.1202, 0.8589, 0.0516], ["As", 0.3883, 0.605, 0.0433], ["As", 0.6237, 0.3626, 0.0454], ["As", 0.8719, 0.1244, 0.0385], ["As", 0.6158, 0.8747, 0.0446], ["As", 0.8702, 0.6359, 0.038], ["Al", 0.986, 0.2842, 0.002], ["Ga", 0.2714, 0.9325, 0.0053], ["Al", 0.9981, 0.7805, 0.9929], ["Ga", 0.306, 0.4424, 0.9935], ["Al", 0.4916, 0.2439, 0.9978], ["Ga", 0.7026, 0.0253, 0.9983], ["Al", 0.4947, 0.7486, 0.9972], ["Ga", 0.7624, 0.4718, 0.0004], ["Al", 0.164, 0.736, 0.8624], ["O", 0.1952, 0.3112, 0.6028], ["O", 0.6071, 0.6217, 0.5844], ["Al", 0.709, 0.139, 0.5329], ["O", 0.6047, 0.1679, 0.5755], ["O", 0.0655, 0.8528, 0.8785], ["O", 0.035, 0.5663, 0.7139], ["Al", 0.0996, 0.045, 0.6774], ["Y", 0.9532, 0.3877, 0.7437], ["O", 0.6768, 0.4679, 0.9466], ["N", 0.2148, 0.967, 0.6447], ["Al", 0.3304, 0.33, 0.6292], ["O", 0.8133, 0.2502, 0.7248], ["Y", 0.1675, 0.9178, 0.7747], ["O", 0.2734, 0.7618, 0.9013], ["Al", 0.7793, 0.0529, 0.9042], ["O", 0.8477, 0.7627, 0.7425], ["Y", 0.0473, 0.4979, 0.9387], ["Al", 0.2188, 0.2096, 0.7588], ["O", 0.7992, 0.0383, 0.5619], ["Al", 0.946, 0.591, 0.8491], ["Al", 0.6397, 0.242, 0.8465], ["O", 0.6552, 0.8265, 0.8167], ["Al", 0.9037, 0.9145, 0.7458], ["Al", 0.3307, 0.0404, 0.6098], ["Y", 0.2499, 0.1592, 0.937], ["O", 0.5053, 0.8282, 0.8816], ["Y", 0.1572, 0.4123, 0.8331], ["O", 0.5847, 0.1367, 0.9743], ["O", 0.1843, 0.5656, 0.5597], ["O", 0.872, 0.5442, 0.5743], ["N", 0.9527, 0.474, 0.8096], ["O", 0.8027, 0.5085, 0.7113], ["Al", 0.5544, 0.0662, 0.9235], ["O", 0.9796, 0.3184, 0.5759], ["O", 0.4546, 0.9704, 0.8037], ["Y", 0.5808, 0.0163, 0.7506], ["O", 0.6822, 0.9654, 0.9389], ["Al", 0.9999, 0.2079, 0.9115], ["O", 0.0959, 0.593, 0.8716], ["O", 0.9039, 0.4038, 0.9812], ["Al", 0.9396, 0.8648, 0.845], ["Al", 0.8863, 0.0626, 0.6131], ["O", 0.2435, 0.5356, 0.95], ["O", 0.2698, 0.2889, 0.88], ["O", 0.6284, 0.1166, 0.4842], ["O", 0.8057, 0.9556, 0.6443], ["Al", 0.4745, 0.532, 0.5736], ["Al", 0.3573, 0.1482, 0.6986], ["O", 0.5119, 0.5454, 0.516], ["Y", 0.6204, 0.0224, 0.6257], ["Y", 0.519, 0.5101, 0.8233], ["Al", 0.3912, 0.8784, 0.5346], ["O", 0.0137, 0.1342, 0.6406], ["Al", 0.2477, 0.6935, 0.9525], ["O", 0.7921, 0.2626, 0.5124], ["O", 0.5245, 0.4466, 0.7478], ["O", 0.3864, 0.0032, 0.4989], ["Al", 0.7045, 0.7493, 0.771], ["O", 0.4127, 0.0026, 0.7036], ["O", 0.991, 0.9583, 0.5855], ["Al", 0.8667, 0.3947, 0.5462], ["Al", 0.7514, 0.473, 0.8966], ["N", 0.361, 0.8141, 0.9734], ["Y", 0.3843, 0.137, 0.8363], ["O", 0.1898, 0.9805, 0.957], ["Al", 0.6709, 0.281, 0.6049], ["N", 0.4977, 0.3062, 0.854], ["Al", 0.8658, 0.6722, 0.5458], ["Al", 0.0646, 0.9499, 0.9247], ["Al", 0.2308, 0.0683, 0.5097], ["O", 0.7865, 0.0127, 0.7528], ["O", 0.4499, 0.6958, 0.8039], ["O", 0.2094, 0.6127, 0.6559], ["O", 0.2222, 0.1007, 0.799], ["O", 0.085, 0.0876, 0.8984], ["O", 0.1349, 0.3355, 0.7677], ["O", 0.5249, 0.7899, 0.5356], ["O", 0.8058, 0.7956, 0.575], ["O", 0.6503, 0.121, 0.8826], ["O", 0.6555, 0.588, 0.8771], ["Al", 0.8961, 0.6388, 0.7085], ["O", 0.6056, 0.602, 0.6826], ["Al", 0.6116, 0.6636, 0.5273], ["O", 0.3392, 0.4034, 0.4819], ["N", 0.4406, 0.9276, 0.5937], ["O", 0.4463, 0.5103, 0.8993], ["O", 0.3106, 0.57, 0.7369], ["O", 0.8309, 0.9413, 0.8723], ["O", 0.8873, 0.5389, 0.9002], ["Al", 0.3208, 0.8958, 0.6816], ["O", 0.0926, 0.6889, 0.9637], ["O", 0.1304, 0.63, 0.4768], ["O", 0.7538, 0.351, 0.8605], ["Al", 0.4046, 0.3609, 0.8994], ["N", 0.3723, 0.2485, 0.7442], ["O", 0.9736, 0.4466, 0.504], ["O", 0.7266, 0.3933, 0.5758], ["O", 0.1751, 0.7785, 0.584], ["O", 0.9045, 0.228, 0.8019], ["O", 0.0209, 0.9569, 0.7129], ["O", 0.1957, 0.1298, 0.7094], ["O", 0.5815, 0.6952, 0.9551], ["Y", 0.1466, 0.3811, 0.5375], ["O", 0.6121, 0.8232, 0.731], ["Al", 0.5633, 0.7473, 0.686], ["O", 0.3941, 0.6575, 0.5937], ["O", 0.4316, 0.4047, 0.5976], ["Al", 0.3078, 0.6415, 0.7916], ["Al", 0.3808, 0.4084, 0.7311], ["Al", 0.139, 0.9247, 0.5936], ["Al", 0.8998, 0.3443, 0.8376], ["Al", 0.6492, 0.5229, 0.7292], ["N", 0.4017, 0.04, 0.9075], ["O", 0.6149, 0.1145, 0.6879], ["Al", 0.7207, 0.2263, 0.6822], ["O", 0.8623, 0.1617, 0.9255], ["O", 0.3702, 0.1755, 0.6404], ["O", 0.6563, 0.3506, 0.6561], ["N", 0.8639, 0.9107, 0.4854], ["O", 0.7803, 0.1806, 0.6303], ["Al", 0.1408, 0.7022, 0.5303], ["O", 0.9545, 0.8934, 0.9591], ["Al", 0.1441, 0.4859, 0.6827], ["O", 0.9921, 0.7496, 0.5326], ["O", 0.2742, 0.787, 0.5095], ["O", 0.75, 0.6728, 0.5048], ["Y", 0.7011, 0.7884, 0.8859], ["Al", 0.0512, 0.2825, 0.6242], ["O", 0.079, 0.2649, 0.9568], ["O", 0.8725, 0.7259, 0.845], ["O", 0.2932, 0.4035, 0.6794], ["O", 0.6578, 0.1725, 0.7953], ["O", 0.2372, 0.8137, 0.7185], ["Al", 0.5076, 0.774, 0.596], ["O", 0.3209, 0.5004, 0.816], ["O", 0.0096, 0.3324, 0.8785], ["Al", 0.5654, 0.5681, 0.9255], ["O", 0.1013, 0.0095, 0.4931], ["Al", 0.8927, 0.9045, 0.5433], ["O", 0.2344, 0.0275, 0.5646], ["Al", 0.2896, 0.6795, 0.6988], ["Al", 0.3832, 0.8741, 0.9149], ["Al", 0.7889, 0.8093, 0.6307], ["O", 0.8482, 0.6887, 0.6569], ["Al", 0.4977, 0.8319, 0.8244], ["O", 0.219, 0.22, 0.5042], ["Al", 0.2411, 0.649, 0.6022], ["O", 0.0442, 0.3734, 0.6696], ["Y", 0.7413, 0.5254, 0.6311], ["N", 0.3886, 0.3194, 0.9611], ["O", 0.6232, 0.811, 0.6367], ["Al", 0.7983, 0.1597, 0.7714], ["N", 0.203, 0.7519, 0.8074], ["O", 0.4102, 0.7615, 0.6741], ["O", 0.6718, 0.6014, 0.7771], ["O", 0.9814, 0.915, 0.7949]]}, "definitions": "The barrier for holes is the channel's valence edge less the insulator's, and that for electrons is the insulator's conduction edge less the channel's. By our own rule, the glass's valence edge passes over one filled level for every 20 anions, which in oxides usually puts it 0.2 to 0.7 eV under the highest, and with nitrogen can put it further. Its conduction edge passes over up to as many empty levels that are spread over fewer than ten atoms.", "run_times": ["r²SCAN and HSE06 on the channel's crystal in our DFT code (8 atoms): 41 s on 16 vCPUs (AMD EPYC).", "melt, quench and vibrations of the glass with PET-MAD, 6 runs (119 atoms): 2,649 to 3,465 s each on 4 vCPUs (AMD EPYC).", "r²SCAN relaxation of the glass in our DFT code, 6 runs (119 atoms): 105 to 296 s each on 16 vCPUs (AMD EPYC, Intel Xeon).", "levels of the glass in our DFT code, once with HSE06 and twice with dielectric-dependent PBE0, 6 runs (119 atoms): 175 to 276 s each on 16 vCPUs (AMD EPYC, Intel Xeon).", "melt and quench of the insulator on the channel with PET-MAD, 10 runs (245 atoms): 1,083 to 1,680 s each on 16 vCPUs (AMD EPYC).", "r²SCAN relaxation of the stack in our DFT code, 10 runs (245 atoms): 152 to 309 s each on 16 vCPUs (AMD EPYC, Intel Xeon)."]}